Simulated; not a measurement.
{"title": "Br• breaking the Ge–Ge back bond of (*Ge)₂GeF₂, on Ge(111), with one F on each top Ge atom (after 1 F₂)", "sort": "a radical's attack on a back bond", "process": "chemical etching, by neutral molecules or atoms in a vacuum, with no ions, light or solvent", "equation": "(*Ge)₂GeF₂ + Br(g) → (*Ge)GeBrF₂ + *Ge•", "notation": "A star marks an atom that is bound to the rest of the solid, a dot a dangling bond, and (g) one molecule or atom in the gas.", "surface": "Ge(111), with one F on each top Ge atom. It was made from the H-ended face, with F in place of each H. The surface had already been through (*Ge)₃GeF + F₂(g) → (*Ge)₂GeF₂ + *GeF. Each earlier step gave the lowest such product that a search found, whatever its barrier.", "molecules": ["Br, bromine atom"], "series": [{"series": "A radical breaks one of a surface atom's bonds (the surface: Ge(111), with one F on each top Ge atom; the site: 1; the bond: to *Ge (a back bond); the atom's end groups: F₂; the atom's bonds to the solid: 2; the atom that the radical attacks: the reacting one; the earlier steps: 1 × F₂)", "what_changes": "the etchant", "here": "Br"}, {"series": "A radical breaks one of a surface atom's bonds (the etchant: Br; the atom's end groups: F₂; the atom's bonds to the solid: 2; the atom that the radical attacks: the reacting one; the earlier steps: 1 × F₂; the kind of bond: one to the solid)", "what_changes": "the surface and its site", "here": "Ge(111), with one F on each top Ge atom; site 1; (*Ge)₂GeF₂; bond to *Ge (a back bond)"}, {"series": "A radical breaks one of a surface atom's bonds (the etchant: Br; the surface: Ge(111), with one F on each top Ge atom; the site: 1; the atom's end groups at first: F; the atom that the radical attacks: the reacting one; the kind of bond: one to the solid; the earlier steps' gas: F₂)", "what_changes": "the number of earlier steps on that atom", "here": "1, (*Ge)₂GeF₂, bond to *Ge (a back bond)"}], "method": {"slab": "The slab was cut from the bulk crystal, with 3 bilayers and an H-capped back. The lowest bilayer and its H are held. For this record DFT relaxed all but the 27 held atoms of the slab's 74 (Ge₅₄H₉F₁₁), in a periodic cell of 12.00 by 12.00 Å at 120° (1.25 nm²) that is 27.5 Å high.", "dft": "Plane-wave PAW DFT, with a cutoff of 570 eV (around which the plane waves fade out), a 2×2 mesh of k-points shifted from Γ by 0.5 and 0.5 of a step, Gaussian smearing of 0.01 eV and a dipole correction. Each gas is one molecule in a box, at the same cutoff. Structures were converged on r²SCAN+rVV10's own forces, to 0.03 eV/Å unless a doubt says otherwise, by our optimiser, in which a learned potential only chooses the next point. Each energy is then a single point with a search for lower electronic states, magnetic ones included. The values in HSE06-D3(BJ), rev-vdW-DF2 and RPBE are such single points on r²SCAN+rVV10's structures, and not those methods' own minima or saddles. RPBE has no dispersion term, so can put a state that dispersion binds, as it does a large adsorbed molecule, far too high.", "search": "Paths were searched with the potential PET-MAD (PET-MAD-S 1.6, learned from r²SCAN without spin), with D3(BJ) added. From 2 choices of reacting atoms it relaxed 112 poses with the bonds half made, tried to climb from 9 of them to saddles, and drove the bonds from 10 other starts, and found 10 paths, repeats included. The lowest paths, if any, were then tried in DFT. A lower path, or another reaction altogether, may exist. Any barrier between the gas and the path's start wasn't searched for in DFT. Beside those counts, a second search from 24 new starts, with another learned potential, offered DFT two further paths. Paths that begin after some other reaction were refused. That was so for 2 of the first search's tries, so another reaction may come first. The lowest product was also sought by a second search, from new starts. Products with no other broken bond were also sought from every side of the bond. DFT's best path from those searches strayed from the named mechanism, with its top at -0.99 eV from the reactants apart in r²SCAN+rVV10. In a further try DFT led the etchant to the bond along 5 open lines, which PET-MAD had helped to choose. On a line, one of the etchant's atoms was held near points 0.2 Å apart while the rest relaxed roughly, and was then let go. Saddles were sought freely from the humps of any line that ended as asked. Of 5 starts, 4 gave the step's new bonds with no other change, and 1 took the etchant to another atom or bond. On 3 lines of the former, the saddle that was found led elsewhere. The path that is given came from that try.", "clusters": "A value “on a cluster” is the slab's in HSE06-D3(BJ), plus the named method's less HSE06-D3(BJ)'s on H15BrF3Ge7, which is cut from each structure around the reacting atoms, with H on its 15 cut bonds. A gas is its own cluster. Those runs are the DFT code's, all-electron and scalar-relativistic, with the functionals in x2c-TZVPPall with added diffuse functions, and with no counterpoise correction. Whatever the cluster leaves out, such as most of a molecule's binding by dispersion, stays the hybrid's. As a test of the cut, the change from r²SCAN+rVV10 to HSE06-D3(BJ) in the reaction energy differs by 0.01 eV between cluster and slab, or 1% of that value.", "zero_point_terms": "They are harmonic, from the vibrations of 10 atoms at and around the reacting bonds, with all the others held.", "warnings": "The optimiser's points go through the program's interface for dynamics, which can warn of a trajectory's energy whenever the search jumps to an unrelated structure. A real change of electronic state at a given structure shows against its single point, and is then listed as a doubt."}, "known_errors": ["For five abstractions of H from silanes and germane by H or Br atoms in the gas, whose measured activation energies are 0.03 to 0.22 eV, r²SCAN+rVV10 and HSE06-D3(BJ) gave no barrier, and CCSD(T) on r²SCAN+rVV10's paths was 67% too low, so all missed our mark. The highest step of one atom's removal didn't predict the measured activation energies of eight whole etches of Si and SiO₂, and missed our mark. Three of those, all by halogens or their atoms, had a stage for which no path to a stable product was found, and the other five were off by 0.8 eV on average (about 80%).", "In a random 44 steps with a whole barrier, a harder search from another seed moved that by a mean 0.04 eV (3%), and lowered no highest saddle by over 0.05 eV, but in two it found only a barrier 0.3 or 0.5 eV (5 or 48%) higher. Of eight with a partial or stray path, it lowered one by 1.05 eV (75% of those barriers' mean). Of 11 with no barrier, it gave a saddle in one. ", "Energies are electronic ones, extrapolated to no smearing, with no zero-point, thermal or entropy terms and no spin–orbit coupling. They hold for this slab and coverage, and the slab's size wasn't varied for this case.", "A surface that earlier steps prepared may not be in its lowest form. "], "doubts": ["Semilocal DFT spreads an unpaired electron too widely, which usually lowers a radical's barriers, and can remove them.", "Spin–orbit coupling is left out. It lowers a free halogen atom more than a bound one, so energies from the gas are too low, slightly for Cl and most for I.", "In the surface before the step F74 lies 1.8 Å under Ge46, where it may not get directly from the gas.", "Some of these results are doubtful; see the notes after them."], "reacting_bonds": {"mechanism_searched": "The radical binds to the reacting Ge atom, and the bond parts. An attack on the bond's other atom is another step.", "site_and_mechanism": "directly", "bonds_to_form": ["Ge46–Br75"], "bonds_to_break": ["Ge46–Ge40"]}, "outcome": "No barrier was found along this path. DFT followed it to the reacted state. It starts 0.13 eV below the reactants apart, with the gas's nearest atom 3.5 Å from one of the surface's. The etchant was led in along one line, and was let go 2.8 Å from the atom at which it was aimed. From any point to a later one the energy rose by no more than 0.01 eV. A free etchant may well be drawn to another atom first.", "values": [{"quantity": "barrier from the path's start to its end", "definition": "No saddle was found, in r²SCAN+rVV10. The other methods didn't test that.", "eV": {"r²SCAN+rVV10": 0.0}}, {"quantity": "reaction energy", "definition": "The energy of the path's end less that of the reactants apart. It's negative where the step releases energy. The product is the minimum in which this path ends, and may not be the lowest.", "eV": {"r²SCAN+rVV10": -1.59, "HSE06-D3(BJ)": -1.47, "rev-vdW-DF2": -1.62, "RPBE": -1.29, "ωB97M-V on a cluster": -1.38}, "agreement": "The slab's 3 methods with dispersion agree on the sign, and span 0.15 eV, or 9% of r²SCAN+rVV10's value. RPBE, without dispersion, has the same sign as r²SCAN+rVV10.", "zero_point_term_to_add_eV": {"r²SCAN+rVV10": 0.01}}], "notes": ["A separate search over sites and conformers found no product of this equation alone that lies more than 0.05 eV below this path's."], "states": {"about": "All of these are r²SCAN+rVV10's, unless a key names another method. An atom's number is its place in the cell, and a bonded neighbour is any atom within about 1.3 times the sum of the covalent radii, which at a saddle can be a mere contact. Energies count from the surface before the step, with any arriving gas far away. Bader's charges are left out where their basins were doubtful, and on a slab with covalent bonds between like atoms, where their signs can mislead. Löwdin's are on another scale, and are too positive by the electrons that their orbitals miss, as their mean shows. Atoms' moments are Hirshfeld's. A slab's gap and edges are those of the whole thin slab at its k-points, surface states and underside included, so they aren't the material's own. Those points omit Γ, so they can overstate even the slab's gap, and serve only to compare states. The dipole is the whole cell's, and is positive where its positive end is on top.", "in_order": [{"state": "the surface before the step", "is": "a minimum", "lengths_Å": {"Ge46–Ge40": 2.43}, "bonded_neighbours_Å": {"Ge40": "Ge49 2.42, Ge50 2.42, Ge46 2.43, Ge31 2.49", "Ge46": "F64 1.73, F73 1.75, F74 2.31, Ge37 2.43, Ge40 2.43"}, "loewdin_charges_e": {"Ge40": -0.08, "Ge46": 1.14, "mean of all atoms": 0.03}, "gap_eV": {"r²SCAN+rVV10": 1.49, "HSE06-D3(BJ)": 1.86}, "band_edges_from_the_vacuum_eV": {"r²SCAN+rVV10": {"highest_filled": -7.54, "lowest_empty": -6.05}, "HSE06-D3(BJ)": {"highest_filled": -7.86, "lowest_empty": -6.0}}, "dipole_e_Å": -1.97}, {"state": "the arriving gas", "is": "an atom of Br", "bonded_neighbours_Å": {"Br75": "none"}, "loewdin_charges_e": {"Br75": 0.01, "mean of all atoms": 0.01}, "moments_muB": {"molecule": 1.0, "Br75": 1.0}}, {"state": "the path's start", "is": "no minimum, but the outer end of the line along which the etchant was led", "energy_eV": -0.13, "lengths_Å": {"Ge46–Br75": 4.32, "Ge46–Ge40": 2.43}}, {"state": "the path's end", "is": "a minimum", "energy_eV": -1.59, "lengths_Å": {"Ge46–Br75": 2.25, "Ge46–Ge40": 3.67}, "bonded_neighbours_Å": {"Ge40": "Ge49 2.42, Ge50 2.42, Ge31 2.44", "Ge46": "F73 1.74, F64 1.74, Br75 2.25, Ge37 2.49", "Br75": "Ge46 2.25"}, "loewdin_charges_e": {"Ge40": 0.06, "Ge46": 1.18, "Br75": -0.05, "mean of all atoms": 0.03}, "moments_muB": {"cell": 1.0, "Ge40": 0.44}, "gap_eV": {"r²SCAN+rVV10": 0.68, "HSE06-D3(BJ)": 1.01}, "dipole_e_Å": -1.7}]}, "structures": {"about": "Positions in Å of the reacting groups and the atoms that hold them, with the vacuum along +z. The minima and saddles are r²SCAN+rVV10's. The slab is periodic in its plane, so two bonded atoms may be printed a cell apart.", "the path's start": "Ge31 5.96 8.07 11.71; Ge37 1.97 8.24 14.19; Ge40 6.04 8.24 14.19; Ge46 4.01 7.65 15.38; Ge49 8.03 7.04 14.86; Ge50 6.07 10.57 14.84; F64 4.01 8.66 16.79; F73 4.01 6.05 16.09; F74 4.01 6.26 13.54; Br75 2.34 6.95 19.31", "the path's end": "Ge31 6.01 8.08 11.62; Ge37 1.94 8.24 14.32; Ge40 5.89 8.13 14.06; Ge46 3.11 7.39 16.34; Ge49 7.90 7.01 14.82; Ge50 5.93 10.43 14.80; F64 4.86 7.39 16.40; F73 2.80 5.67 16.38; F74 3.89 6.27 14.02; Br75 2.47 8.21 18.33"}, "notes_on_the_results": {"doubts": ["The program warned of the electronic state or energy of the path's end (changed spin)."]}, "run_times": ["r²SCAN+rVV10 relaxation, with the learned potential PET-MAD choosing the steps, 13 runs (72 to 75 atoms): 61 to 9,937 s each on 16 vCPUs (AMD EPYC, AMD EPYC 9755, Intel Xeon, Intel Xeon 6975P-C).", "r²SCAN+rVV10 single point, with a search for lower electronic states, 18 runs (72 to 75 atoms): 125 to 1,456 s each on 16 vCPUs (AMD EPYC, AMD EPYC 9755, Intel Xeon, Intel Xeon 6975P-C).", "search for the lowest product with the learned potential PET-MAD and D3(BJ), 2 runs (74 to 75 atoms): 159 to 317 s each on 16 vCPUs (AMD EPYC).", "r²SCAN+rVV10 relaxation of a molecule in the DFT code, with the learned potential PET-MAD choosing the steps, 2 runs (1 to 2 atoms): 16 to 313 s each on 8 vCPUs (AMD EPYC, AMD EPYC 9755).", "r²SCAN+rVV10 single point of a molecule in the DFT code, with a search for lower electronic states, 2 runs (1 to 2 atoms): 18 to 397 s each on 8 vCPUs (AMD EPYC, AMD EPYC 9755).", "relaxations with the learned potential PET-MAD and D3(BJ) (74 atoms): 151 s on 8 vCPUs (AMD EPYC).", "search for the step's paths with the learned potential PET-MAD and D3(BJ) (75 atoms): 1,293 s on 16 vCPUs (AMD EPYC).", "starts for a second search with the learned potential PET-MAD and D3(BJ) (75 atoms): 141 s on 8 vCPUs (AMD EPYC).", "searches for saddles and their ends with a learned potential, and not DFT (75 atoms): 94 s on one shared H100.", "single points on a second search's paths with the learned potential PET-MAD and D3(BJ) (75 atoms): 54 s on 4 vCPUs (AMD EPYC).", "r²SCAN+rVV10 search for saddles and their ends in the DFT code, with the learned potential PET-MAD choosing the steps (75 atoms): 20,692 s on 16 vCPUs (Intel Xeon).", "first guesses at the step's saddles with the learned potential PET-MAD and D3(BJ) (75 atoms): 195 s on 16 vCPUs (AMD EPYC).", "relaxations with a learned potential, and not DFT (75 atoms): 16 s on one shared H100.", "checks of the proposed structures with the learned potential PET-MAD and D3(BJ) (75 atoms): 19 s on 8 vCPUs (AMD EPYC).", "rev-vdW-DF2 single point of a molecule in the DFT code, with a search for lower electronic states (1 atoms): 193 s on 8 vCPUs (AMD EPYC 9755).", "RPBE single point of a molecule in the DFT code, with a search for lower electronic states (1 atoms): 119 s on 8 vCPUs (Intel Xeon).", "HSE06-D3(BJ) single point of a molecule in the DFT code, with a search for lower electronic states (1 atoms): 175 s on 8 vCPUs (Intel Xeon).", "rev-vdW-DF2 single point, with a search for lower electronic states, 2 runs (74 to 75 atoms): 92 to 315 s each on 16 vCPUs (AMD EPYC, AMD EPYC 9755).", "RPBE single point, with a search for lower electronic states, 2 runs (74 to 75 atoms): 73 to 298 s each on 16 vCPUs (AMD EPYC, AMD EPYC 9755).", "HSE06-D3(BJ) single point, with a search for lower electronic states (74 atoms): 1,448 s on 16 vCPUs (Intel Xeon).", "rev-vdW-DF2 single points on 3 structures in the DFT code, with a search for lower electronic states (75 atoms): 463 s on 16 vCPUs (AMD EPYC).", "RPBE single points on 3 structures in the DFT code, with a search for lower electronic states (75 atoms): 422 s on 16 vCPUs (AMD EPYC).", "HSE06-D3(BJ) single points on 3 structures in the DFT code, with a search for lower electronic states (75 atoms): 103 s on one H100.", "r²SCAN+rVV10 force constants by finite differences in the DFT code, 5 runs (74 to 75 atoms): 1,835 to 4,142 s each on 16 vCPUs (AMD EPYC, AMD EPYC 9755, Intel Xeon).", "r²SCAN+rVV10 force constants by finite differences in the DFT code (1 atoms): 215 s on 8 vCPUs (AMD EPYC 9755).", "search for open lines to the bond with the learned potential PET-MAD and D3(BJ) (75 atoms): 810 s on 16 vCPUs (AMD EPYC).", "r²SCAN+rVV10 search for a direct attack in the DFT code, with the learned potential PET-MAD choosing the steps, 5 runs (75 atoms): 2,153 to 9,183 s each on 16 vCPUs (AMD EPYC, AMD EPYC 9755).", "search for an intact product with the learned potential PET-MAD and D3(BJ) (75 atoms): 187 s on 16 vCPUs (Intel Xeon).", "HSE06-D3(BJ) single point, with a search for lower electronic states (75 atoms): 30 s on one H100.", "single points of a molecule or a capped cluster in HSE06-D3(BJ), ωB97M-V, r²SCAN+rVV10, in a triple-zeta basis, in the DFT code, 2 runs (1 to 25 atoms): 3 to 55 s each on 8 vCPUs (AMD EPYC, AMD EPYC 9755).", "single points of a molecule or a capped cluster in HSE06-D3(BJ), ωB97M-V, r²SCAN+rVV10, in a triple-zeta basis, in the DFT code (26 atoms): 55 s on 16 vCPUs (AMD EPYC 9755)."]}